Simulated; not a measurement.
{"formula": "CsPb2PdBr8", "space_group": "P-1", "property": "Bader charges", "method": {"name": "r²SCAN+rVV10, with Bader's analysis of the density", "program": "our DFT code", "known_error": "In our tests on over 100 crystals, our DFT code's and VASP's mean charges of an element differed by 0.01 e in the median, and by about 0.3 e at most, in perchlorates, where our DFT code's match a calculation with all the electrons."}, "notes": ["Sites are numbered by element in the order of the structure's list, and are given only where an element's atoms differ by 0.05 e or more.", "A Bader charge is not an oxidation state: in a salt it's usually smaller, and in an alloy it also counts how the atoms share the space.", "Our own script averages the atoms' charges, and gives any maximum of the density on a bond between two like atoms of a non-metal or metalloid to those atoms.", "The values leave out spin–orbit coupling.", "The remaining notes are on the crystal's structure and ground state.", "Without a U, the gap in r²SCAN+rVV10 of a compound with moments on an open d shell can be several times too narrow.", "r²SCAN+rVV10 can choose the wrong magnetic order, or give one to a crystal that really has none."], "values": {"mean_charges_e": {"Cs": 0.86, "Pb": 1.22, "Pd": 0.66, "Br": -0.49}, "charges_of_unlike_sites_e": {"Br1": -0.44, "Br2": -0.4, "Br3": -0.53, "Br4": -0.61}, "mean_basin_volumes_Å3": {"Cs": 37.9, "Pb": 25.2, "Pd": 15.5, "Br": 34.8}}, "structure": {"cell": {"a": 6.77, "b": 6.95, "c": 8.974, "alpha": 67.77, "beta": 86.78, "gamma": 78.54}, "sites": [["Cs", "1a", 0, 0, 0], ["Pb", "2i", 0.4864, 0.6273, 0.7215], ["Pd", "1b", 0, 0, 0.5], ["Br", "2i", 0.0302, 0.675, 0.7549], ["Br", "2i", 0.2721, 0.1098, 0.6015], ["Br", "2i", 0.2744, 0.7488, 0.3776], ["Br", "2i", 0.4441, 0.2504, 0.0085]], "relaxed_in": "r²SCAN+rVV10", "starting_structure": "a calculated one from the Alexandria database"}, "ground_state": {"method": "r²SCAN+rVV10", "program": "our DFT code", "energy_above_hull_meV_per_atom": 51, "magnetic_order": "antiferromagnetic"}, "run_times": {"this_property": ["Our DFT code, r²SCAN+rVV10 single point with Bader charges (24 atoms, 60 k-points, spin-polarised): 85 s on 16 vCPUs (Intel Xeon)."]}}